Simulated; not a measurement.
{"formula": "Y7ScO12", "space_group": "C2/c", "property": "a calculation that gave no result", "of": {"calculation": "a search for hops in a learned potential", "settings": {"ion": "Y", "by": "interstitial"}}, "method": {"name": "a search for hops in a learned potential, for the crystal as relaxed in r²SCAN", "program": "UPET 0.3.1, and the DFT code"}, "notes": ["The remaining notes are on the crystal's structure and ground state.", "The gap in r²SCAN is typically 20 to 30% too narrow, by our tests."], "structure": {"cell": {"a": 14.833, "b": 10.518, "c": 10.51, "beta": 134.84}, "sites": [["Y", "4a", 0, 0, 0], ["Y", "4e", 0, 0.2203, 0.25], ["Y", "4e", 0, 0.7117, 0.25], ["Y", "8f", 0.216, 0.2514, 0.7176], ["Y", "8f", 0.2461, 0.4981, 0.5302], ["Sc", "4b", 0, 0.5, 0], ["O", "8f", 0.0903, 0.3738, 0.4571], ["O", "8f", 0.1003, 0.1314, 0.7436], ["O", "8f", 0.1262, 0.364, 0.0338], ["O", "8f", 0.1314, 0.1403, 0.2296], ["O", "8f", 0.1356, 0.41, 0.7628], ["O", "8f", 0.1408, 0.1008, 0.5104]], "relaxed_in": "r²SCAN", "starting_structure": "an ordered model of a disordered alloy, made by putting other elements into a structure from the Materials Project or the Crystallography Open Database and relaxing it with the learned potential PET-OMat"}, "ground_state": {"method": "r²SCAN", "program": "dft", "energy_above_hull_meV_per_atom": 14, "magnetic_order": "none"}, "notes_on_the_results": {"notes": ["No barrier is given for interstitial Y, since the search in the learned potential failed to reach the saddle of a hop that may decide the barrier, and a second search, in PET-OMat, gave no sound path either. So DFT had no sound path to calculate. The search ran in the learned potential PET-MAD, in a supercell of 80 atoms that repeats every 10.5 Å, with the crystal's lattice held. The interstitial and its saddles were then relaxed again in a cell of 320 atoms (18.2 Å), whose energies are given. The potential has no notion of charge. The interstitial can rest in several forms. The lowest turned up only along one of the paths, and is at (0.53, 0.03, 0.56), with 6 O at 2.17 to 2.46 Å and 1 Sc at 2.77 Å (1 atom of Sc has moved 2.2 Å). Form A, which is 0.66 eV higher, is at (0.38, 0.12, 0.76), with 6 O at 2.19 to 2.40 Å and 1 Sc at 2.77 Å. Form B, which is 0.90 eV higher, is at (0.38, 0.38, 0.01), with 6 O at 2.21 to 2.37 Å and 4 Y at 2.85 Å. Energies are counted from the interstitial's lowest form. The interstitial's lowest hops are one from form B to form B, in which 2 atoms move together, by 2.19 and 2.19 Å, with its saddle at 1.07 eV (1.42 in the smaller cell); one from form A to form A, in which 2 atoms move together, by 2.55 and 2.55 Å, at 2.09 eV; one from form B to form B, of 3.64 Å along [102], at 2.25 eV; one from form A to form B, in which 2 atoms move, but not in step, by 4.02 and 2.55 Å, at 2.27 eV; another from form A to form B, in which 2 atoms move, but not in step, by 4.02 and 2.55 Å, at 2.28 eV. Of 45 candidate hops, 26 were followed to a saddle, and 8 of those proved to be several hops in a row. As the potential relaxes them, without DFT, the hops that it followed to a saddle cross the crystal along c at 2.25 eV, which is at best an upper limit. That figure doesn't count as a value. Halfway along, and roughly relaxed by the potential in the smaller cell, one hop whose saddle wasn't reached lies at 1.14 eV. The search broke down there, so that is no result. Its band had its highest image at 81.62 eV when given up, which is no result either. The search was then repeated with PET-OMat as the potential. As the potential relaxes them, without DFT, the hops that it followed to a saddle cross the crystal along c at 1.32 eV, which fails a check and may be far off. That figure doesn't count as a value. Halfway along, and roughly relaxed by the potential in the smaller cell, one hop whose saddle wasn't reached lies at 0.96 eV. The search broke down there, so that is no result. Its band had its highest image at 48.99 eV when given up, which is no result either. Every barrier, place, length and energy here, but the perfect crystal's, comes from structures that the learned potential relaxed and DFT didn't. Fixed settings of the search for hops, unless a run says otherwise: BFGS relaxes the defect's forms to 0.015 eV/Å or for 150 steps, whichever comes first. Each hop is first relaxed halfway along, in up to 5 of the roomiest ways past the atoms in between. Only hops that may bear on a barrier, and a few more, get a band, by one of those ways. Another way gets one only if its middle lies below that band's top, so a lower way can be missed. A band starts with 5 to 9 images between its ends, and has springs of 1 eV/Å² and the improved tangent. FIRE moves it to 0.3 eV/Å or for 25 steps, and then, with its top image climbing and looser limits for the others, to 0.04 eV/Å or for 80 steps. A band that passes a resting place is split there. A top image that hasn't settled is then moved on its own, by BFGS. A hop is given up if its ends relax to other places, if over 0.12 eV/Å is left on its top image, or if an atom jumps over 2.2 Å between images. In a larger cell BFGS relaxes each form and saddle to 0.01 eV/Å or for 110 steps, with a saddle kept from moving along its band. Any band still running 120 minutes into the search is stopped, and so is any relaxation at 180 minutes. Within one search, any second potential only recalculates the energies, with no atom moved, and its figures aren't given here."]}, "run_times": {"this_calculation": ["The learned potential PET-MAD, relaxations and nudged elastic bands for an interstitial's hops, then single points of the smaller cell in PET-OMat (81 atoms, at least 26 paths, minima and saddles relaxed again with 321 atoms): 2.1 h on 16 vCPUs (AMD EPYC).", "The learned potential PET-OMat, relaxations and nudged elastic bands for an interstitial's hops, then single points of the smaller cell in PET-MAD (81 atoms, at least 26 paths, minima and saddles relaxed again with 321 atoms): 2.1 h on 16 vCPUs (AMD EPYC).", "Together these used 67 vCPU-hours."]}}